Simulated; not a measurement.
{"formula": "V2CAs", "space_group": "P6_3/mmc", "property": "sound speeds, the Debye temperature, and rough estimates of the thermal conductivity", "method": {"name": "Christoffel's equation for sound, starting from the crystal as relaxed in revTPSS", "program": "VASP 6.6.1", "run_in": "revTPSS", "by_quantity": ["Debye temperature, longitudinal speed of sound, transverse speed of sound: revTPSS, from the elastic constants"], "in_general": "The elastic constants, from strained cells in the ground state's own method, give the speeds and the Debye temperature. Cahill's model gives the conductivity of a glass, and Slack's formula a rough one for the crystal, with no scattering calculated and the anharmonicity guessed from Poisson's ratio. In our test on 51 measured crystals, with r²SCAN's elastic constants, Slack's was typically off by a factor of 2.6, either way. The ground state's own program gives the stresses. Our own scripts fit the elastic constants to them, and apply the published formulas."}, "values": {"longitudinal_sound_speed_of_a_polycrystal_in_km/s": 7.55, "shear_sound_speed_of_a_polycrystal_in_km/s": 4.34, "Debye_mean_of_the_sound_speeds_in_km/s": 4.77, "highest_sound_speed_in_any_direction_in_km/s": 8.07, "lowest_sound_speed_in_any_direction_in_km/s": 3.55, "acoustic_impedance_of_a_polycrystal_in_MRayl": 50.9, "Debye_temperature_from_the_elastic_constants_in_K": 627, "least_lattice_thermal_conductivity_at_300_K_by_Cahill's_model_in_W/(m_K)": 1.36, "lattice_thermal_conductivity_at_300_K_by_Slack's_formula_in_W/(m_K)": null}, "structure": {"cell": {"a": 3.082, "c": 11.302}, "sites": [["V", "4f", "1/3", "2/3", 0.5918], ["C", "2a", 0, 0, 0], ["As", "2c", "1/3", "2/3", 0.25]], "relaxed_in": "revTPSS", "starting_structure": "a calculated one from the Materials Project"}, "notes_on_the_results": {"notes": ["Sound, from the elastic constants by VASP's revTPSS: in a polycrystal 7.55 km/s lengthwise and 4.34 in shear, from a bulk modulus of 215 GPa, a shear modulus of 127 GPa and a density of 6.74 g/cm³. Its acoustic impedance is 50.9 MRayl.", "The three waves' speeds in km/s are 7.14, 5.23 and 4.10 along a; 7.07, 5.23 and 5.23 along c. Over all directions they range from 3.55 to 8.07.", "Debye temperature: 627 K, from a mean speed of 4.77 km/s, which is over the single crystal's directions and weights the slowest waves most.", "Cahill's model gives 1.36 W/(m K) at 300 K for the conductivity that its lattice would have as a glass, which is roughly the least that it could have.", "In revTPSS it is a metal, whose electrons carry and scatter heat, so Slack's estimate is left out."]}, "run_times": {"this_calculation": ["The learned potential PET-OMat, finite-difference Hessian to precondition DFT's relaxation, 4 runs (8 atoms): 10 s each on 4 vCPUs (AMD EPYC), summing to 40 s.", "VASP, revTPSS relaxation in a fixed cell for the elastic constants, 2 runs (8 atoms, 2,904 k-points): 7.8 min (2 steps) and 9.4 min (3 steps) on 16 vCPUs (AMD EPYC).", "VASP, revTPSS relaxation in a fixed cell for the elastic constants, 2 runs (8 atoms, 2,904 k-points): 25 min (3 steps) and 46 min (4 steps) on 32 vCPUs (AMD EPYC).", "Together these used 42 vCPU-hours."]}}